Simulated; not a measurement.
{"formula": "BiSiTe3", "space_group": "R-3", "property": "point defect", "of": {"defect": "Si vacancy"}, "method": {"name": "HSE06 supercell at one k-point, with the atoms held where r²SCAN+rVV10 left them after a search in PBEsol, and corrected for its size", "program": "VASP 6.6.1, with our DFT code for the band gap and the permittivities, and pydefect 0.10.1 for the correction"}, "notes": ["Charges from +2 to −4 were calculated, in a supercell of 50 atoms whose images lie 11.1 Å apart. There, at one mean-value k-point, away from Γ, VASP relaxed 20 defect structures with PBEsol, and then, with r²SCAN+rVV10, the best at each charge that the defect held. A relaxation stops, often at its first step in the second functional, once it is predicted to gain under 4 meV more in the first or 8 meV in the second, and that gain is counted. One that runs out of steps may have up to 50 meV left. The size correction (after Kumagai and Oba) uses a static permittivity of 10 to 33 by axis.", "Only the nearest neighbours are listed, so longer bonds may be left out.", "The remaining notes are on the crystal's structure and ground state.", "The ground state's two gaps alone don't show whether spin–orbit coupling has inverted the bands.", "Without spin–orbit coupling, the gap in r²SCAN+rVV10 of a compound of Pb, Bi or Po can be far wider than the real one, as it is in PbTe and Bi₂Te₃.", "With spin–orbit coupling a gap in r²SCAN+rVV10 is usually too narrow, unless the bands are inverted, so it needn't be nearer the real one than the gap without."], "caution": "Some of these results are doubtful; see the notes after them.", "structure": {"cell": {"a": 7.302, "c": 21.84}, "sites": [["Bi", "6c", 0, 0, 0.1671], ["Si", "6c", 0, 0, 0.4471], ["Te", "18f", 0.002, 0.3272, 0.591]], "relaxed_in": "r²SCAN+rVV10", "starting_structure": "a calculated one from the Open Quantum Materials Database"}, "values": {"host_band_gap_eV": 1.24, "stable_charges": null, "transition_levels": [{"charges": "+1/0", "above_valence_band_eV": null, "below_conduction_band_eV": null}, {"charges": "0/-2", "above_valence_band_eV": null, "below_conduction_band_eV": null}, {"charges": "-2/-3", "above_valence_band_eV": 1.12, "below_conduction_band_eV": 0.12}]}, "ground_state": {"method": "r²SCAN+rVV10", "program": "our DFT code", "energy_above_hull_meV_per_atom": 0, "magnetic_order": "none"}, "notes_on_the_results": {"notes": ["VASP then ran HSE06 on six of the defect's structures and on the perfect cell, with the atoms held. Those are the states that were stable in r²SCAN or might become so, and the hybrid hasn't tested any other charge. The valence-band top is the perfect cell's highest level, moved by r²SCAN's step from its k-point to the true top, and the gap of 1.2 eV is HSE06's by our DFT code. These values leave out spin–orbit coupling, which narrows the ground state's gap by 0.73 eV.", "As the Fermi level rises through the gap, the defect's charge seems to go from +1 to 0, then −2, then −3. (+1/0) isn't settled, and came out 0.10 eV above the valence-band top and 1.14 eV below the conduction-band bottom. (0/−2) isn't settled: at a charge of −1, its hole might trap itself in so polar a crystal, and no distortion that would trap it was calculated. Whatever that state's energy, the charges 0 and −2 cross 0.30 eV above the valence-band top and 0.94 eV below the conduction-band bottom. The charge of 0 may not be stable at all, since the state at a charge of −1 may lie lower. (−2/−3) lies 1.12 eV above the valence-band top and 0.12 eV below the conduction-band bottom.", "Counting from the valence-band top, the study from r²SCAN+rVV10's energies, in the same gap, has (+1/0) at 0.06 eV; (0/−2) unsettled at 0.20 eV; (−2/−3) at 1.05 eV; (−3/−4) at 1.23 eV.", "At a charge of 0, one Te atom nearby moves 1.5 Å towards the site, and then has 1 Si at 2.56 Å and 1 Te at 2.82 Å. At a charge of +1, with one unpaired electron and 69% of the atoms' spin on two Te, one Te atom nearby moves 1.9 Å towards the site, and then has 1 Si at 2.56 Å and 1 Te at 2.79 Å. At a charge of −2, one Si atom nearby moves 1.1 Å, to lie between two empty sites, and then has 6 Te at 2.72 to 2.79 Å. At a charge of −3, with one unpaired electron, one Si atom nearby moves 1.1 Å, to lie between two empty sites, and then has 6 Te at 2.80 to 2.84 Å.", "That near the conduction-band bottom, and at so high a charge, (−2/−3) may not lie in the gap at all, given the error of the correction for the cell's size.", "The study in r²SCAN has these doubts, which the hybrid hasn't tested. Two or more of the vacancy's holes can bond the anions around it in many ways, and the search began from few of those. In our tests on cations' vacancies a wider one lowered some states by over 1 eV, and changed the stable charges of 25 of 38, mostly by adding a positive one low in the gap. So at the charges that hold that many holes the energy may be too high, and a stable charge or a level may be missing or wrong."], "on_the_method": {"known_error": "This sort of defect wasn't checked systematically, but donors' levels deeper than 0.1 eV were 0.3 eV from measured ones on average, and anion vacancies' 0.5 eV."}}, "run_times": {"this_property": ["Our DFT code, r²SCAN single point, 2 runs (10 atoms): 7 s (32 k-points) and 12 s (5×5×5 k-mesh) on 4 vCPUs (AMD EPYC).", "Our DFT code, r²SCAN single point with band energies, 3 runs (10 atoms): from 7 s (32 k-points, bands at 4 k-points) to 21 s (32 k-points, bands at 51 k-points) on 4 vCPUs (AMD EPYC), summing to 38 s.", "Our DFT code, HSE06 single point with band energies (10 atoms, 4×4×4 k-mesh, bands at 2 k-points): 1.7 min on 16 vCPUs (AMD EPYC).", "Our DFT code, r²SCAN DFPT Γ-point phonons, permittivity and Born charges with their ground state (10 atoms, 81 k-points, further k-points of its own for the field's response): 97 s on 16 vCPUs (AMD EPYC).", "pydefect, finite-size charge corrections, 28 runs: 2 to 3 s each on 4 vCPUs (AMD EPYC), summing to 65 s.", "Its runs, timed or not, include those on the perfect crystal, and the semilocal search for the defect's structures."]}}